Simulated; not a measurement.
{"material": "amorphous Ti₀.₆Sr₀.₄O₁.₆ on Si", "family": "amorphous insulators on silicon, germanium and other cubic channels", "design": {"channel": "Si", "host": "Ti", "guest": "Sr", "share": 0.4, "nitrogen": 0}, "what": "one cell of amorphous Ti₀.₆Sr₀.₄O₁.₆", "formula": "Sr16Ti24O64", "method": "Quenched from the melt with the learned potential PET-MAD, which also gave the vibrations, and relaxed with its cell in r²SCAN (our DFT code). The gap with vibrations is from one snapshot, so its difference from the gap at rest is noisy. A gap is at Γ. It passes over one filled level for every 20 anions, and up to as many empty ones that are spread over fewer than ten atoms. The optical permittivity is from r²SCAN in VASP.", "check_against_measurements": {"summary": "This method failed its check, against internal photoemission from one group on 12 channels and photoemission from seven groups on silicon. Between channels, a change in the insulator's conduction edge over the channel's valence edge was 0.68 eV off (root mean square), where 0.5 was allowed and predicting no change gives 0.70. A change of insulator was 0.69 eV off for electrons, against 0.64, and 0.87 for holes, against 0.92. Without silica, both were about twice as far off as predicting no change. Against internal photoemission, the conduction edges of insulators other than silica lay 0.5 eV too low on silicon, on average, and 0.5 eV too high on germanium. Barriers for holes were 0.7 eV too high on average, and Al₂O₃'s and HfO₂'s on silicon 0.9 to 2.3 eV too high. Nine of the alloy channels weren't compared, SiGe among them. The channel's gap, which the barrier for electrons subtracts, is unchecked, as are the density, the permittivity and the bonds.", "properties": {}}, "caveats": ["By our own rule, a cell is partly crystallised if its cations' strongest Bragg peak is over half a perfect crystal's. Glassy ones have 0.15 to 0.4 of it, and some lie between.", "The hybrid's gaps of these glasses can miss those of real films by about 2 eV either way. Silica's is 9.9 eV against a measured 8.9 (Afanas'ev and Stesmans, 2000)."], "quench_ps": 13.8, "partly_crystallised": false, "density_g_cm3": 3.802, "optical_permittivity_zz": 3.729, "gap_ev": {"r2scan": 3.697, "hse06": 4.926, "dielectric_dependent_pbe0": 5.876, "dielectric_dependent_pbe0_with_vibrations": 5.959}, "cations": {"Sr": {"anions_around": 6.812, "median_bond_angstrom": 2.62}, "Ti": {"anions_around": 5.0, "median_bond_angstrom": 1.886}}, "largest_force_left_ev_angstrom": 0.052, "structure_from_learned_potential": {"lattice_angstrom": [[11.591, 0.0, 0.0], [0.0, 11.591, 0.0], [0.0, 0.0, 11.591]], "sites_fractional": [["Sr", 0.6164, 0.8576, 0.4617], ["O", 0.8303, 0.7178, 0.51], ["O", 0.265, 0.6018, 0.8684], ["Sr", 0.7414, 0.0272, 0.7353], ["Ti", 0.0533, 0.5508, 0.2641], ["O", 0.7448, 0.8157, 0.3029], ["O", 0.5504, 0.3096, 0.4633], ["Ti", 0.3757, 0.2356, 0.956], ["O", 0.5697, 0.5714, 0.4684], ["O", 0.6947, 0.1303, 0.9135], ["O", 0.9112, 0.6077, 0.324], ["Ti", 0.0857, 0.2546, 0.856], ["O", 0.5436, 0.7772, 0.1284], ["O", 0.7336, 0.8981, 0.0552], ["Ti", 0.3428, 0.7018, 0.7903], ["Sr", 0.2035, 0.7954, 0.4982], ["Ti", 0.9347, 0.507, 0.7977], ["O", 0.8726, 0.2168, 0.2661], ["Sr", 0.7451, 0.1824, 0.4377], ["Ti", 0.1061, 0.1654, 0.5672], ["O", 0.9666, 0.6269, 0.6954], ["Sr", 0.8351, 0.0759, 0.0897], ["Ti", 0.0067, 0.2386, 0.3369], ["O", 0.3973, 0.9676, 0.4837], ["O", 0.0683, 0.2861, 0.0193], ["O", 0.1758, 0.0278, 0.5711], ["O", 0.4716, 0.2596, 0.1136], ["Ti", 0.0916, 0.8584, 0.1573], ["O", 0.4814, 0.4963, 0.6877], ["O", 0.996, 0.8523, 0.4219], ["O", 0.3552, 0.6683, 0.3954], ["O", 0.8458, 0.5546, 0.9168], ["Ti", 0.3414, 0.2998, 0.4486], ["Sr", 0.5364, 0.9596, 0.9932], ["O", 0.0499, 0.0031, 0.0974], ["Ti", 0.9522, 0.9784, 0.5252], ["O", 0.575, 0.0788, 0.5996], ["O", 0.9545, 0.7771, 0.1909], ["Ti", 0.1298, 0.1501, 0.0708], ["Sr", 0.2473, 0.4468, 0.7142], ["O", 0.1252, 0.5834, 0.4255], ["Sr", 0.8177, 0.426, 0.1962], ["Ti", 0.4514, 0.4027, 0.1847], ["Ti", 0.5879, 0.7779, 0.7528], ["Ti", 0.9023, 0.6595, 0.0325], ["O", 0.8616, 0.4218, 0.69], ["Sr", 0.3608, 0.0176, 0.7049], ["O", 0.4263, 0.9968, 0.1808], ["O", 0.1334, 0.2578, 0.6928], ["Ti", 0.8966, 0.2611, 0.6662], ["Ti", 0.4493, 0.5882, 0.5739], ["Sr", 0.6031, 0.5311, 0.9681], ["Ti", 0.6245, 0.2374, 0.0017], ["O", 0.1909, 0.2532, 0.4466], ["O", 0.5187, 0.3194, 0.9054], ["O", 0.1914, 0.8577, 0.278], ["O", 0.933, 0.2394, 0.8215], ["O", 0.4133, 0.5032, 0.0808], ["O", 0.1075, 0.187, 0.2301], ["O", 0.5863, 0.0619, 0.3591], ["O", 0.7626, 0.4076, 0.406], ["O", 0.9764, 0.872, 0.6574], ["O", 0.6324, 0.1217, 0.1304], ["O", 0.3811, 0.21, 0.5746], ["O", 0.7479, 0.7859, 0.7373], ["O", 0.7173, 0.3507, 0.035], ["O", 0.8018, 0.9786, 0.5148], ["Ti", 0.8781, 0.751, 0.6532], ["O", 0.9642, 0.2863, 0.513], ["O", 0.0211, 0.405, 0.3], ["Ti", 0.2717, 0.5438, 0.3777], ["Ti", 0.693, 0.7866, 0.149], ["O", 0.963, 0.1025, 0.6386], ["O", 0.2803, 0.1648, 0.073], ["O", 0.0013, 0.5536, 0.1087], ["O", 0.5184, 0.7402, 0.618], ["O", 0.0678, 0.4416, 0.8368], ["O", 0.2656, 0.3185, 0.8838], ["O", 0.5017, 0.6963, 0.8575], ["O", 0.1229, 0.1085, 0.9001], ["O", 0.5562, 0.9215, 0.7828], ["O", 0.4173, 0.1113, 0.8822], ["Sr", 0.5555, 0.2889, 0.691], ["Ti", 0.6141, 0.4372, 0.4014], ["O", 0.3066, 0.6526, 0.6397], ["O", 0.9509, 0.767, 0.944], ["O", 0.1799, 0.7969, 0.052], ["O", 0.7529, 0.6459, 0.0995], ["Sr", 0.2316, 0.0522, 0.3369], ["O", 0.3327, 0.4564, 0.5113], ["Sr", 0.0964, 0.8944, 0.8701], ["Sr", 0.3455, 0.7433, 0.1787], ["Ti", 0.4792, 0.0974, 0.4805], ["Sr", 0.1885, 0.4804, 0.0186], ["O", 0.3985, 0.1823, 0.3452], ["O", 0.209, 0.5686, 0.2232], ["O", 0.753, 0.221, 0.6469], ["O", 0.5934, 0.4461, 0.2405], ["Sr", 0.9262, 0.5001, 0.5035], ["O", 0.0172, 0.0916, 0.4215], ["O", 0.2827, 0.8434, 0.7917], ["Ti", 0.8891, 0.763, 0.3477], ["Ti", 0.5033, 0.1145, 0.226], ["O", 0.3484, 0.4059, 0.3054]]}, "structure_after_r2scan": {"lattice_angstrom": [[11.679, -0.099, -0.194], [-0.099, 11.535, 0.085], [-0.194, 0.085, 11.593]], "sites_fractional": [["Sr", 0.6219, 0.8543, 0.4582], ["O", 0.833, 0.7152, 0.508], ["O", 0.2686, 0.5984, 0.8684], ["Sr", 0.7435, 0.0292, 0.7372], ["Ti", 0.0544, 0.5552, 0.2632], ["O", 0.7412, 0.8082, 0.2988], ["O", 0.5556, 0.3148, 0.4624], ["Ti", 0.371, 0.2303, 0.9611], ["O", 0.5691, 0.576, 0.4678], ["O", 0.6895, 0.1303, 0.9133], ["O", 0.9145, 0.6083, 0.3226], ["Ti", 0.0846, 0.253, 0.8579], ["O", 0.5412, 0.7672, 0.1226], ["O", 0.73, 0.893, 0.0527], ["Ti", 0.3452, 0.701, 0.7912], ["Sr", 0.2049, 0.7959, 0.501], ["Ti", 0.9386, 0.5051, 0.7954], ["O", 0.8694, 0.2183, 0.2658], ["Sr", 0.7438, 0.1883, 0.4347], ["Ti", 0.1086, 0.1643, 0.5689], ["O", 0.9707, 0.6274, 0.6953], ["Sr", 0.8304, 0.0727, 0.0944], ["Ti", 0.0046, 0.2415, 0.3377], ["O", 0.3942, 0.969, 0.4837], ["O", 0.0679, 0.2888, 0.0181], ["O", 0.1811, 0.0302, 0.5788], ["O", 0.4726, 0.2543, 0.115], ["Ti", 0.0865, 0.8614, 0.1598], ["O", 0.4923, 0.4972, 0.6896], ["O", 0.9936, 0.8552, 0.419], ["O", 0.3555, 0.6742, 0.3986], ["O", 0.8516, 0.5535, 0.9114], ["Ti", 0.3448, 0.3014, 0.4489], ["Sr", 0.5339, 0.9531, 0.9926], ["O", 0.0435, 0.0075, 0.1059], ["Ti", 0.9496, 0.9786, 0.5225], ["O", 0.576, 0.0798, 0.6026], ["O", 0.9491, 0.7796, 0.189], ["Ti", 0.1267, 0.1534, 0.076], ["Sr", 0.2516, 0.4435, 0.7158], ["O", 0.1295, 0.5864, 0.4254], ["Sr", 0.8157, 0.4309, 0.1946], ["Ti", 0.4463, 0.3949, 0.1883], ["Ti", 0.5914, 0.778, 0.7522], ["Ti", 0.8999, 0.6614, 0.0254], ["O", 0.8671, 0.4192, 0.6852], ["Sr", 0.3708, 0.0157, 0.7049], ["O", 0.4232, 0.9862, 0.1845], ["O", 0.1262, 0.2613, 0.6936], ["Ti", 0.9033, 0.2591, 0.6625], ["Ti", 0.4539, 0.5888, 0.5749], ["Sr", 0.586, 0.5254, 0.9696], ["Ti", 0.6197, 0.2331, 0.002], ["O", 0.1951, 0.2537, 0.4505], ["O", 0.5123, 0.3128, 0.9042], ["O", 0.1864, 0.8617, 0.2834], ["O", 0.9331, 0.2311, 0.8192], ["O", 0.4052, 0.4876, 0.0772], ["O", 0.1038, 0.193, 0.2327], ["O", 0.5843, 0.0618, 0.361], ["O", 0.7634, 0.416, 0.4038], ["O", 0.9783, 0.8699, 0.6534], ["O", 0.6255, 0.1119, 0.1293], ["O", 0.3896, 0.2118, 0.5752], ["O", 0.7494, 0.7886, 0.7311], ["O", 0.7111, 0.3492, 0.0363], ["O", 0.8, 0.9798, 0.5085], ["Ti", 0.8785, 0.7494, 0.6523], ["O", 0.9643, 0.2863, 0.5078], ["O", 0.0205, 0.4081, 0.2993], ["Ti", 0.2732, 0.5476, 0.3778], ["Ti", 0.6908, 0.7773, 0.1441], ["O", 0.966, 0.0993, 0.6355], ["O", 0.2771, 0.1681, 0.0839], ["O", 0.0003, 0.5594, 0.1077], ["O", 0.522, 0.7445, 0.6154], ["O", 0.071, 0.4405, 0.8356], ["O", 0.2624, 0.3147, 0.8864], ["O", 0.504, 0.6957, 0.8555], ["O", 0.1201, 0.1077, 0.9082], ["O", 0.5605, 0.9209, 0.784], ["O", 0.4061, 0.1013, 0.8942], ["Sr", 0.567, 0.2915, 0.6887], ["Ti", 0.616, 0.4444, 0.3997], ["O", 0.3131, 0.6509, 0.641], ["O", 0.95, 0.7725, 0.9401], ["O", 0.177, 0.8064, 0.0567], ["O", 0.751, 0.6402, 0.0902], ["Sr", 0.2278, 0.0571, 0.3406], ["O", 0.3373, 0.458, 0.5125], ["Sr", 0.1027, 0.895, 0.869], ["Sr", 0.3445, 0.7634, 0.1884], ["Ti", 0.4803, 0.0969, 0.4807], ["Sr", 0.1873, 0.4822, 0.0206], ["O", 0.4, 0.185, 0.3436], ["O", 0.209, 0.5745, 0.2236], ["O", 0.7593, 0.2189, 0.6412], ["O", 0.5883, 0.4478, 0.2388], ["Sr", 0.9327, 0.502, 0.5025], ["O", 0.021, 0.0925, 0.4226], ["O", 0.285, 0.8424, 0.7902], ["Ti", 0.8882, 0.7628, 0.3445], ["Ti", 0.4999, 0.1085, 0.2255], ["O", 0.3463, 0.4089, 0.3065]]}, "run_times": ["r²SCAN and HSE06 on the channel's crystal in our DFT code (8 atoms): 26 s on 16 vCPUs (Intel Xeon).", "melt, quench and vibrations of the glass with PET-MAD, 6 runs (104 atoms): 2,027 to 2,237 s each on 4 vCPUs (AMD EPYC).", "r²SCAN relaxation of the glass in our DFT code, 6 runs (104 atoms): 113 to 345 s each on 16 vCPUs (AMD EPYC).", "levels of the glass in our DFT code, once with HSE06 and twice with dielectric-dependent PBE0, 6 runs (104 atoms): 245 to 674 s each on 16 vCPUs (AMD EPYC, Intel Xeon).", "melt and quench of the insulator on the channel with PET-MAD, 10 runs (221 atoms): 773 to 1,249 s each on 16 vCPUs (AMD EPYC, Intel Xeon).", "r²SCAN relaxation of the stack in our DFT code, 10 runs (221 atoms): 210 to 404 s each on 16 vCPUs (AMD EPYC, Intel Xeon)."]}